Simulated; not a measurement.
{"formula": "BaMgO2", "space_group": "Cmcm", "property": "elastic stiffness", "method": {"name": "r²SCAN, from the stresses under strains of about 1% with the atoms relaxed, at 0 K", "program": "dft", "known_error": "In our tests of r²SCAN on semiconductors and insulators without moments, the bulk modulus was typically 6% from the measured one (167 crystals), and the shear modulus 4%, mostly too high (57)."}, "notes": ["The constants are the independent ones, in Voigt's notation, with x along a and y in the plane of a and b.", "The first three moduli are a polycrystal's, as Hill's means of Reuss's and Voigt's bounds, and they give the sound speeds and the Debye temperature. The hydrostatic bulk modulus is a single crystal's, in the limit of zero pressure. The minimum conductivity is Cahill's estimate of what vibrations alone would carry in the same solid fully disordered, at high temperature, and isn't the crystal's.", "An elastically stable crystal can still have unstable vibrations.", "The remaining notes are on the crystal's structure and ground state.", "The gap in r²SCAN is typically 20 to 30% too narrow, by our tests."], "caution": "The crystal's structure or ground state is in some doubt; see the notes after the results.", "values": {"bulk_modulus_GPa": 94.3, "shear_modulus_GPa": 45.2, "young_modulus_GPa": 117, "poisson_ratio": 0.29, "elastically_stable": true, "elastic_constants_GPa": {"C11": 177, "C12": 66.1, "C13": 45.2, "C22": 181, "C23": 49.5, "C33": 171, "C44": 28.9, "C55": 49.5, "C66": 35.5}, "density_g_per_cm3": 5.11, "hydrostatic_bulk_modulus_GPa": 94.1, "bulk_modulus_bounds_GPa": [94.1, 94.5], "shear_modulus_bounds_GPa": [43.2, 47.3], "universal_anisotropy_index": 0.48, "bulk_over_shear_modulus": 2.08, "young_moduli_along_x_y_z_GPa": [148, 149, 153], "linear_compressibilities_along_x_y_z_per_TPa": [3.45, 3.18, 4.01], "longitudinal_sound_speed_km_per_s": 5.5, "transverse_sound_speed_km_per_s": 2.98, "mean_sound_speed_km_per_s": 3.32, "debye_temperature_K": 395, "minimum_lattice_thermal_conductivity_W_per_m_K": 1.0}, "structure": {"cell": {"a": 3.484, "b": 12.075, "c": 5.985}, "sites": [["Ba", "4c", 0, 0.3717, 0.25], ["Mg", "4c", 0, 0.1039, 0.25], ["O", "4a", 0, 0, 0], ["O", "4c", 0, 0.6887, 0.25]], "relaxed_in": "r²SCAN", "starting_structure": "a calculated one from the Open Quantum Materials Database"}, "ground_state": {"method": "r²SCAN", "program": "dft", "energy_above_hull_meV_per_atom": 72, "magnetic_order": "none"}, "notes_on_the_results": {"notes": ["The remaining notes are on the crystal's structure and ground state.", "The crystal's relaxation began in space group Pnma with 16 atoms in the primitive cell, and ended within 0.03 Å of the higher symmetry of space group Cmcm.", "Another structure of this formula, one from the Materials Project in space group P3_121, lies 17 meV per atom below the crystal."]}, "run_times": {"this_property": ["r²SCAN relaxation in a fixed cell for the elastic constants, 6 runs (8 atoms, 160 k-points): from 6 s (4 steps) to 10 s (5 steps) on 16 vCPUs (AMD EPYC), summing to 54 s.", "r²SCAN relaxation in a fixed cell for the elastic constants (8 atoms, 160 k-points, 1 step): 10 s on 4 vCPUs (AMD EPYC).", "Together these used 15 vCPU-minutes."]}}